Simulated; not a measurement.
{"material": "P6₃/mmc Co(0001) on Fd-3m ScNi₂(111)", "family": "joints between two conductors", "design": {"substrate": "ScNi2", "film": "Co", "fit": 1}, "method": "One abrupt interface between two stoichiometric slabs in vacuum, at 0 K, with the film strained to the substrate. Indices are on the axes of each space group's standard setting. Each crystal was relaxed beforehand in r²SCAN+rVV10 in VASP. The learned potential PET-MAD ranked its faces and endings, and with D3 chose the arrangement, and but for magnetic metals and some other magnets set the film's thinning and inner displacements and each slab's far face, which DFT holds as they are. r²SCAN+rVV10 in our DFT code (PAW, 480 eV, dipole correction) relaxed up to 6 Å on each side of the interface, and the same atoms of each slab alone, for up to three pairs of endings. The values are those of the pair with the highest work of separation less the cost of its two cuts, which is the potential's less what the bare slabs gain in DFT.", "check_against_measurements": {"summary": "The works were compared with published values for 30 pairs. The 6 pairs of solid elements, whose values rest on estimated surface energies, were 0.27 J/m² off (root mean square), but the 24 of a metal on a carbide, nitride or boride, mostly measured as liquid drops and then raised by 28% (the median by which the solid metals' calculated surface energies exceed their liquids' measured surface tensions), were 1.3 J/m² too high on average, and their differences hardly beat predicting none (1.15 against 1.26 J/m²). The work functions of 41 faces, nearly all of elements, were 0.31 eV off, and 0.11 eV too low on average. Works between other compounds, and the distance, are unchecked. About a fifth of the library was added after this comparison: most of its magnets, ordered alloys and semimetals, every crystal of over 24 atoms, and those with Pr, Nd or a noble gas.", "properties": {"work of separation": {"bar": "missed, with an error in a change of 1.18 J/m², against a bar of 0.45 and 1.44 for predicting no change", "least_change_taken_as_resolved": "1.45 J/m²"}, "contact potential": {"bar": "missed, with an error in a change of 0.41 eV, against a bar of 0.30 and 0.82 for predicting no change", "least_change_taken_as_resolved": "0.45 eV"}}}, "warnings": ["Nothing tests whether the two crystals would react, or whether this interface could be grown. Other faces, endings or oxygen contents can give very different values."], "substrate": {"formula": "ScNi2", "space_group": "Fd-3m", "lattice_lengths_A": [6.838, 6.838, 6.838], "face": "(111)", "cells_in_the_ending": 1, "outer_planes_before_relaxing": "Ni₃, Sc at 1.5 Å, Ni at 2.0 Å, Sc at 2.5 Å", "bare_work_function_eV": 4.78}, "film": {"formula": "Co", "space_group": "P6_3/mmc", "lattice_lengths_A": [2.466, 2.466, 4.003], "face": "(0001)", "cells_in_the_ending": 1, "outer_planes_before_relaxing": "Co, Co at 2.0 Å", "note": "The lattice lengths are the unstrained crystal's, and the bare levels the strained film's.", "bare_work_function_eV": 5.2}, "fit": "4 cells of Co(0001) on 1 of ScNi₂(111), with [2-1-10] along [10-1], in 20.2 Å² and 42 atoms; the film is strained by −2.0% and −2.0% in the plane and +2.2% along its normal", "values": {"work_of_separation_J_per_m2": 4.43, "shortest_distance_across_A": 2.43, "contact_potential_eV": 0.43}, "standard_errors": {}, "definitions": {"work_of_separation_J_per_m2": "The energy to part the interface into two relaxed slabs, with the film still strained.", "shortest_distance_across_A": "The shortest distance between an atom of the substrate and one of the film.", "contact_potential_eV": "The film's work function less the substrate's, on the bare faces that join."}, "search": ["the learned potential PET-MAD, with D3's dispersion, relaxed 48 placings of 3 pairs of endings, and has a work of separation of 5.01 J/m² for this one", "ScNi₂ ends, before relaxing and in one cell of its face, in Ni₃, Sc at 1.5 Å, Ni at 2.0 Å, Sc at 2.5 Å", "Co ends, before relaxing and in one cell of its face, in Co, Co at 2.0 Å", "the potential has no spin, and was given Ni in place of Co", "in the search, ferromagnetic Co kept its bulk's structure throughout"], "other_endings": ["in the same DFT with ScNi₂ ending in Sc, Ni at 0.5 Å, Sc at 1.0 Å, Ni₃ at 2.5 Å, which ranks 0.62 J/m² behind: contact potential +1.43 eV and work of separation 3.79 J/m² (its joined cell's furthest atom, of Sc, moved 0.33 Å)"], "bonding": "shortest distance across 2.43 Å (Co–Ni, the film's atom first); contacts within 1.17 times their covalent radii and 0.7 Å of both atoms' shortest: Co–Ni 44.5 per nm² at 2.43–2.45 Å", "structure": {"cell_A": [[4.835, 0.0, 0.0], [-2.418, 4.187, 0.0], [0.0, 0.0, 35.84]], "symbols": "Sc Ni Sc Ni Ni Ni Sc Ni Sc Ni Ni Ni Sc Ni Sc Ni Ni Ni Co Co Co Co Co Co Co Co Co Co Co Co Co Co Co Co Co Co Co Co Co Co Co Co", "substrate_atoms": 18, "positions_from_the_learned_potential_A": [[2.42, 4.18, 6.73], [0.0, 2.79, 7.22], [2.42, 1.39, 7.79], [-1.21, 3.49, 9.16], [1.21, 3.49, 9.16], [0.0, 1.39, 9.16], [2.42, 1.4, 10.71], [4.83, 0.0, 11.14], [0.0, 2.79, 11.65], [3.63, 0.69, 13.09], [1.2, 0.69, 13.09], [2.42, 2.79, 13.09], [0.0, 2.79, 14.61], [2.42, 1.4, 15.01], [0.01, 0.0, 15.96], [1.2, 2.1, 16.93], [-1.19, 2.1, 16.93], [0.01, 4.18, 16.93], [1.22, 3.5, 29.11], [0.01, 2.8, 27.07], [1.22, 3.5, 25.02], [0.01, 2.8, 22.98], [1.22, 3.5, 20.93], [0.01, 2.8, 18.89], [-1.2, 3.5, 29.11], [2.43, 2.8, 27.07], [-1.2, 3.5, 25.02], [2.43, 2.8, 22.98], [-1.2, 3.5, 20.93], [2.43, 2.8, 18.89], [2.43, 1.4, 29.11], [1.22, 0.71, 27.07], [2.43, 1.4, 25.02], [1.22, 0.71, 22.98], [2.43, 1.4, 20.93], [1.22, 0.71, 18.89], [0.01, 1.4, 29.11], [3.63, 0.71, 27.07], [0.01, 1.4, 25.02], [3.63, 0.71, 22.98], [0.01, 1.4, 20.93], [3.63, 0.71, 18.89]], "relaxed_positions_A": [[2.42, 4.18, 6.73], [0.0, 2.79, 7.22], [2.42, 1.39, 7.79], [-1.21, 3.49, 9.16], [1.21, 3.49, 9.16], [0.0, 1.39, 9.16], [2.42, 1.4, 10.71], [4.83, 0.0, 11.14], [0.0, 2.79, 11.65], [3.64, 0.69, 13.11], [1.2, 0.69, 13.11], [2.42, 2.8, 13.11], [0.01, 2.79, 14.58], [2.42, 1.4, 15.03], [0.01, -0.0, 15.91], [1.21, 2.1, 16.95], [-1.19, 2.1, 16.95], [0.01, 4.18, 16.95], [1.21, 3.5, 29.1], [0.0, 2.8, 27.06], [1.21, 3.5, 25.01], [0.01, 2.8, 23.01], [1.21, 3.5, 20.95], [0.01, 2.8, 18.95], [-1.21, 3.5, 29.1], [2.42, 2.8, 27.06], [-1.21, 3.5, 25.01], [2.43, 2.8, 23.01], [-1.21, 3.5, 20.95], [2.42, 2.82, 18.95], [2.42, 1.4, 29.1], [1.21, 0.71, 27.06], [2.42, 1.4, 25.01], [1.22, 0.7, 23.01], [2.42, 1.41, 20.94], [1.2, 0.69, 18.95], [0.0, 1.4, 29.1], [3.63, 0.71, 27.06], [0.0, 1.4, 25.01], [3.63, 0.7, 23.01], [0.0, 1.41, 20.95], [3.65, 0.69, 18.95]], "largest_force_eV_per_A": 0.039}, "run_times": ["structure search with the learned potential PET-MAD and D3 (42 atoms): 75 s on 16 vCPUs (Intel Xeon).", "r²SCAN+rVV10 relaxation of a slab in our DFT code, 5 runs (18 to 42 atoms): 32 to 364 s each on 16 vCPUs (AMD EPYC, Intel Xeon).", "r²SCAN+rVV10 single point of a slab in our DFT code, 5 runs (18 to 42 atoms): 19 to 426 s each on 16 vCPUs (AMD EPYC, Intel Xeon)."]}